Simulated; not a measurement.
{"formula": "BaCaVF7", "space_group": "P2_1/c", "property": "orbital make-up of the electronic states", "method": {"name": "r²SCAN+U (U = 1 eV on V), with Löwdin's projections of the states", "program": "our DFT code", "known_error": "In our tests on eleven compounds of Cr to Ni, VASP's U, which acts on other orbitals than our DFT code's, gave the d states 1 to 9 points more of the valence edge, in one made the lowest empty state another band's, and moved the d states' centre up by up to 0.4 eV and the anion's p down by up to 0.6 in the five where those were compared, while another choice of orbitals often changes a share by 10 to 60% of itself."}, "notes": ["Our DFT code projects the states on free atoms' orbitals, made orthogonal by Löwdin's method, and our own script averages over energy, so counts and shares are approximate.", "A shell's centre is the mean energy of the middle 80% of its filled states, over all its element's atoms, and its marks are the means around their 10% and 90% points. Its count includes its share of the bonds, so a formally empty shell has one too.", "What a shell has below the lowest energy that is counted, as in the 2s bands of N, O and F, is left out, so its count can be short.", "Energies are from the valence-band top, and states are counted down to −12 eV, or −17 for Ba 5p. A shell may have gaps between its marks, so its centre is a mean and needn't be a level. Weight in a distant band can pull a mark far out, and the centre too.", "The U lowers the filled states of the shell that it acts on and raises the empty ones, so these figures depend on its size.", "The shares of the highest filled and the lowest empty state are means over any states that are degenerate with them. Those within 0.3 eV can differ, since a flatter band nearby can outweigh that state.", "The rest of the states lies in shells that aren't named, such as most elements' outer s, or in no orbital, as between the atoms. Most metals' empty p shells aren't projected on, so their neighbours' counts and shares take in part of that weight.", "The empty d shells of Ba and Ca are projected on for the shares, and not for the counts.", "The d shells of Ba and Ca are wide enough to take in part of the neighbours' states, so their weight in the filled states can be too high.", "These states are calculated without spin–orbit coupling, which would split Ba 5p.", "The remaining notes are on the crystal's structure and ground state.", "In our tests on five chlorides and bromides, the gap in r²SCAN with a U was up to 1.5 eV too narrow. We have tested no fluoride, whose gap may be several eV too narrow.", "r²SCAN+U can choose the wrong magnetic order, or give one to a crystal that really has none."], "caution": "The crystal's structure or ground state is in some doubt; see the notes after the results.", "values": {"filled_shells": {"Ba 5p": {"electrons_per_atom": 6.0, "centre_eV": -11.33, "lower_mark_eV": -11.4, "upper_mark_eV": -10.4}, "V 3d": {"electrons_per_atom": 2.9, "centre_eV": -2.37, "lower_mark_eV": -5.9, "upper_mark_eV": 0.0}, "F 2p": {"electrons_per_atom": 5.7, "centre_eV": -4.49, "lower_mark_eV": -5.8, "upper_mark_eV": -3.2}}, "shares_within_0.3_eV_of_the_valence_band_top_percent": {"V 3d": 81, "F 2p": 17, "the rest": 1}, "shares_within_0.3_eV_of_the_conduction_band_bottom_percent": {"V 3d": 87, "F 2p": 11, "the rest": 1}, "shares_of_the_highest_filled_state_percent": {"V 3d": 80, "F 2p": 18, "the rest": 1}, "shares_of_the_lowest_empty_state_percent": {"V 3d": 88, "F 2p": 10, "Ba 5d": 1, "the rest": 1}, "other_spins_edge_below_the_valence_band_top_eV": 2.79, "other_spins_edge_above_the_conduction_band_bottom_eV": 1.24, "top_and_bottom_have_opposite_spins": false}, "structure": {"cell": {"a": 5.57, "b": 10.869, "c": 9.44, "beta": 92.04}, "sites": [["Ba", "4e", 0.2295, 0.1549, 0.476], ["Ca", "4e", 0.2174, 0.5731, 0.3642], ["V", "4e", 0.3036, 0.6532, 0.7051], ["F", "4e", 0.0246, 0.7371, 0.7726], ["F", "4e", 0.1047, 0.5206, 0.1458], ["F", "4e", 0.151, 0.5102, 0.6086], ["F", "4e", 0.2218, 0.7356, 0.5278], ["F", "4e", 0.4031, 0.5568, 0.8632], ["F", "4e", 0.4118, 0.1084, 0.8971], ["F", "4e", 0.4985, 0.7047, 0.2787]], "relaxed_in": "r²SCAN+U (U = 1 eV on V)", "starting_structure": "a calculated one from the Alexandria database"}, "ground_state": {"method": "r²SCAN+U", "program": "our DFT code", "energy_above_hull_meV_per_atom": 30, "magnetic_order": "ferromagnetic", "kind_of_order_is_decided_in_this_method": false}, "notes_on_the_results": {"notes": ["The highest energy at which Ba 5p holds most of the states is −11.18 eV, and the next band begins 4.90 eV above that.", "The remaining notes are on the crystal's structure and ground state.", "The magnetic order is undecided, since the lowest states are too close to rank with confidence.", "The electrons with a U may settle in several states, and this is the lowest that a search found in this cell."]}, "run_times": {"this_property": ["Our DFT code, r²SCAN+U single point with density of states, 2 runs (40 atoms, 45 k-points, 300-point k-mesh for the density of states, spin-polarised): 7.8 to 9.0 min each on 16 vCPUs.", "Of these, the runs added for the analysis of the shells (methods run: r²SCAN+U) used 2.4 vCPU-hours.", "Of these, the runs added for the analysis of the band edges (methods run: r²SCAN+U) used 2.1 vCPU-hours.", "A calculation may also rest on runs that weren't added for it."]}}